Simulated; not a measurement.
{"material": "amorphous Ta₀.₉Al₀.₁O₂.₄ on monolayer WSe₂", "family": "amorphous insulators on monolayer channels", "design": {"channel": "WSe2", "host": "Ta", "guest": "Al", "share": 0.1, "nitrogen": 0}, "what": "one periodic stack of amorphous Ta₀.₉Al₀.₁O₂.₄ and monolayer WSe₂, with two interfaces", "formula": "Al3Ta31W12H8O86Se24", "method": "A stack is periodic, with one perfect trigonal prismatic sheet of 12 formula units between the two faces of a film of the insulator. The film was melted and quenched alone by the learned potential PET-MAD, with every mass set to 25 u, and four hydrogens on each face, which extra anions balance (two H₂O in an oxide). Restraints kept it within 21 Å, the anions apart, and each hydrogen on an anion near its face. That potential, with D3's dispersion, laid the sheet on the film and set the stack's height. Then r²SCAN+rVV10 relaxed its atoms for up to about eight steps at Γ, and r²SCAN at one other k-point lined up the sheet and the film's middle by the potentials at their atoms. The insulator's edges are medians over 6 cells of the glass alone, which PET-MAD quenched and r²SCAN relaxed. They are from PBE0 with 1/ε∞ of exact exchange, in one snapshot of PET-MAD's zero-point and 300 K vibrations. The sheet is cut from the 2H crystal, as r²SCAN+rVV10 relaxes that. Its edges are the free sheet's in HSE06, each moved as spin–orbit coupling moves r²SCAN's. The code is our DFT code, but for the crystal, the spin–orbit shifts and the glass's ε∞, which are VASP's.", "check_against_measurements": {"summary": "This method failed its check, against 20 barriers for holes by photoemission on MoS₂ and WS₂ of one or more layers. A change of insulator was 1.31 eV off (root mean square), where 0.5 was allowed and predicting no change gives 1.28. The values were 1.0 eV off, and the worst, one each of TiO₂ and ZnO, 2.5 eV. Three changes of channel on silica were 0.95 eV off, against 0.57. Six conduction edges by internal photoemission were from 0.4 eV too low to 1.4 eV too high. These figures are from before hydrogen was tethered to the anions in the melt. The channel's gap, which the barrier for electrons subtracts, is unchecked, as are the density, the permittivity and the bonds.", "properties": {}}, "caveats": ["The barriers rest on the dipoles of the film's faces, which the potential and the assumed amount of hydrogen set, and the standard errors leave that out. The potential feels no long-range field, and nothing keeps a film unpolarised. So a stack's barriers are for the film's middle, between faces whose own can differ by 2 eV. An insulator that is grown on a sheet may meet it quite differently, and its screening of the sheet's gap isn't included.", "A stack has a gap if r²SCAN gives it over 0.3 eV at its one k-point. The others are averaged in, and the mean is unsound if they are the majority.", "By our own rule, a cell is partly crystallised if its cations' strongest Bragg peak is over half a perfect crystal's. Glassy ones have 0.15 to 0.4 of it, and some lie between.", "The hybrid's gaps of these glasses can miss those of real films by about 2 eV either way. Silica's is 9.9 eV against a measured 8.9 (Afanas'ev and Stesmans, 2000).", "The quick quench leaves defects in some films, such as molecules of water, or silicon with under four anions."], "this_stack": {"electron_barrier_ev": -0.343, "hole_barrier_ev": 4.329, "r2scan_gap_at_one_k_point_ev": 0.987}, "mean_of_all_stacks": {"electron_barrier_ev": 0.254, "hole_barrier_ev": 3.731, "percent_with_a_gap": 100.0}, "partly_crystallised": false, "strongest_bragg_peak_of_the_cations": 0.239, "closest_pair_across_without_hydrogen": {"atoms": "Se–O", "angstrom": 2.88}, "hydrogens_on_no_anion": 0, "oxygens_with_two_or_more_hydrogens": 2, "quench_ps": 13.8, "structure_from_learned_potential": {"lattice_angstrom": [[11.424, 0.0, 0.0], [-5.712, 9.894, 0.0], [0.0, 0.0, 27.5]], "sites_fractional": [["W", 0.1342, 0.6315, 0.067], ["Se", 0.8012, 0.299, 0.0067], ["Se", 0.802, 0.2977, 0.1276], ["W", 0.3022, 0.9655, 0.0677], ["Se", 0.9667, 0.6303, 0.0075], ["Se", 0.9682, 0.6312, 0.128], ["W", 0.1343, 0.1311, 0.0675], ["Se", 0.8019, 0.7967, 0.0069], ["Se", 0.8011, 0.7984, 0.1276], ["W", 0.3012, 0.4645, 0.0666], ["Se", 0.9691, 0.1311, 0.0063], ["Se", 0.9672, 0.1312, 0.1274], ["W", 0.4692, 0.7983, 0.067], ["Se", 0.1344, 0.4652, 0.0064], ["Se", 0.1346, 0.4648, 0.127], ["W", 0.4675, 0.2974, 0.0685], ["Se", 0.1354, 0.9645, 0.0077], ["Se", 0.1348, 0.9651, 0.128], ["W", 0.6345, 0.6303, 0.0673], ["Se", 0.3015, 0.2968, 0.0069], ["Se", 0.3003, 0.2987, 0.1278], ["W", 0.8019, 0.9648, 0.0669], ["Se", 0.4688, 0.6316, 0.0064], ["Se", 0.4675, 0.6302, 0.1268], ["W", 0.635, 0.1312, 0.0674], ["Se", 0.302, 0.7987, 0.0071], ["Se", 0.3015, 0.7978, 0.1273], ["W", 0.8002, 0.4643, 0.0678], ["Se", 0.4682, 0.1319, 0.0074], ["Se", 0.4689, 0.1307, 0.1284], ["W", 0.9682, 0.7977, 0.0676], ["Se", 0.6321, 0.462, 0.0081], ["Se", 0.6347, 0.4652, 0.1287], ["W", 0.9679, 0.2974, 0.0668], ["Se", 0.6353, 0.965, 0.0064], ["Se", 0.6358, 0.9649, 0.1274], ["O", 0.2168, 0.8474, 0.7214], ["Ta", 0.5342, 0.4865, 0.7939], ["O", 0.785, 0.952, 0.4049], ["O", 0.1362, 0.2942, 0.2313], ["Ta", 0.976, 0.0596, 0.5244], ["Ta", 0.4886, 0.2144, 0.681], ["O", 0.3859, 0.8587, 0.5398], ["Ta", 0.7204, 0.7206, 0.6938], ["Ta", 0.6254, 0.1602, 0.3132], ["O", 0.53, 0.8693, 0.426], ["O", 0.4998, 0.2144, 0.3059], ["O", 0.9862, 0.3522, 0.7852], ["O", 0.7984, 0.3139, 0.2971], ["O", 0.9049, 0.6754, 0.4397], ["O", 0.8642, 0.4426, 0.4636], ["O", 0.614, 0.5501, 0.7349], ["O", 0.4058, 0.7781, 0.3192], ["Ta", 0.131, 0.8759, 0.8698], ["O", 0.829, 0.7881, 0.7537], ["O", 0.0512, 0.3288, 0.3239], ["O", 0.3093, 0.1413, 0.3899], ["O", 0.5844, 0.8054, 0.5143], ["O", 0.9395, 0.039, 0.2749], ["O", 0.246, 0.1909, 0.2964], ["Ta", 0.903, 0.3327, 0.3554], ["O", 0.6804, 0.6467, 0.8367], ["O", 0.669, 0.8415, 0.2994], ["O", 0.7872, 0.0081, 0.5666], ["O", 0.5925, 0.0943, 0.563], ["Ta", 0.1504, 0.1155, 0.4148], ["Ta", 0.3299, 0.8456, 0.3604], ["O", 0.9335, 0.5123, 0.8469], ["O", 0.4398, 0.8904, 0.7852], ["O", 0.3926, 0.0427, 0.655], ["O", 0.8703, 0.8952, 0.4902], ["Ta", 0.2393, 0.1629, 0.7437], ["Ta", 0.7952, 0.5628, 0.8581], ["O", 0.5523, 0.6333, 0.6538], ["O", 0.6367, 0.8193, 0.7231], ["Ta", 0.2198, 0.7502, 0.5662], ["O", 0.0278, 0.0783, 0.5903], ["O", 0.9305, 0.7685, 0.8477], ["Ta", 0.5192, 0.7147, 0.4557], ["Ta", 0.8765, 0.2906, 0.4802], ["O", 0.4787, 0.7644, 0.2197], ["O", 0.2532, 0.4693, 0.6749], ["O", 0.8503, 0.8062, 0.3567], ["O", 0.1468, 0.7509, 0.8126], ["Al", 0.3351, 0.1268, 0.3271], ["O", 0.4468, 0.5994, 0.7951], ["O", 0.6769, 0.3321, 0.7081], ["O", 0.9901, 0.2222, 0.506], ["O", 0.9278, 0.5776, 0.7486], ["O", 0.1545, 0.6847, 0.3178], ["O", 0.3811, 0.3207, 0.7849], ["O", 0.1834, 0.5519, 0.7564], ["O", 0.0395, 0.104, 0.3603], ["O", 0.0912, 0.4716, 0.4649], ["O", 0.5765, 0.278, 0.6193], ["O", 0.7083, 0.1213, 0.4712], ["O", 0.3847, 0.5509, 0.4952], ["O", 0.1634, 0.0422, 0.6905], ["O", 0.7066, 0.2351, 0.3815], ["O", 0.3921, 0.7265, 0.7076], ["O", 0.9093, 0.2385, 0.4137], ["Ta", 0.0279, 0.6121, 0.4455], ["O", 0.7668, 0.5407, 0.9202], ["O", 0.1688, 0.8344, 0.6124], ["O", 0.2792, 0.9509, 0.3259], ["O", 0.9796, 0.5081, 0.3789], ["O", 0.9751, 0.4266, 0.6919], ["O", 0.176, 0.0196, 0.7879], ["O", 0.4081, 0.116, 0.7468], ["O", 0.8385, 0.4369, 0.6221], ["O", 0.0995, 0.0148, 0.8971], ["Ta", 0.8267, 0.9483, 0.3316], ["O", 0.2136, 0.3103, 0.4231], ["O", 0.772, 0.0907, 0.3389], ["Ta", 0.8894, 0.0694, 0.6344], ["Ta", 0.003, 0.2139, 0.8213], ["Ta", 0.5855, 0.9275, 0.5625], ["O", 0.6539, 0.6847, 0.4353], ["Ta", 0.7213, 0.2511, 0.6], ["Al", 0.5323, 0.8496, 0.2733], ["Ta", 0.3051, 0.9412, 0.7785], ["O", 0.3778, 0.2834, 0.6897], ["O", 0.0464, 0.9272, 0.4197], ["Ta", 0.8563, 0.8078, 0.4272], ["Ta", 0.2492, 0.4714, 0.4487], ["O", 0.5748, 0.0213, 0.2686], ["O", 0.8168, 0.6337, 0.6706], ["O", 0.129, 0.2477, 0.7555], ["O", 0.1007, 0.6818, 0.5109], ["O", 0.0052, 0.2081, 0.6744], ["O", 0.5189, 0.8303, 0.6178], ["O", 0.8263, 0.8981, 0.6594], ["Ta", 0.092, 0.2043, 0.2918], ["Ta", 0.8156, 0.8396, 0.8167], ["O", 0.6427, 0.4186, 0.8248], ["Ta", 0.0473, 0.5686, 0.7907], ["Ta", 0.8365, 0.481, 0.6877], ["Ta", 0.5094, 0.7754, 0.7713], ["Ta", 0.1009, 0.3841, 0.7167], ["Al", 0.2198, 0.9328, 0.6676], ["O", 0.2589, 0.6351, 0.6014], ["O", 0.1965, 0.7437, 0.4113], ["Ta", 0.6835, 0.0514, 0.4068], ["O", 0.3136, 0.9743, 0.8497], ["O", 0.1311, 0.1045, 0.4875], ["O", 0.36, 0.61, 0.408], ["O", 0.7655, 0.1441, 0.6396], ["O", 0.8302, 0.9171, 0.8939], ["Ta", 0.3941, 0.6468, 0.6523], ["O", 0.8352, 0.3055, 0.5454], ["O", 0.9373, 0.0276, 0.8072], ["O", 0.6572, 0.8569, 0.8161], ["O", 0.5132, 0.016, 0.3681], ["O", 0.8545, 0.1712, 0.8656], ["O", 0.1272, 0.787, 0.9218], ["O", 0.1395, 0.2681, 0.8615], ["H", 0.0626, 0.6406, 0.3302], ["H", 0.1994, 0.3071, 0.2056], ["H", 0.1561, 0.7026, 0.2835], ["H", 0.4341, 0.794, 0.1974], ["H", 0.9273, 0.9578, 0.9025], ["H", 0.1337, 0.1056, 0.8838], ["H", 0.8126, 0.9924, 0.8922], ["H", 0.8219, 0.2323, 0.8727]]}, "structure_after_r2scan": {"lattice_angstrom": [[11.424, 0.0, 0.0], [-5.712, 9.894, 0.0], [0.0, 0.0, 27.5]], "sites_fractional": [["W", 0.1157, 0.5912, 0.0667], ["Se", 0.7826, 0.2583, 0.0059], ["Se", 0.7828, 0.2575, 0.1276], ["W", 0.2832, 0.925, 0.0674], ["Se", 0.9493, 0.5909, 0.0064], ["Se", 0.9494, 0.5905, 0.128], ["W", 0.1154, 0.0911, 0.0676], ["Se", 0.7833, 0.7567, 0.0063], ["Se", 0.7824, 0.7576, 0.1278], ["W", 0.283, 0.4249, 0.0666], ["Se", 0.9507, 0.0917, 0.0062], ["Se", 0.9485, 0.0915, 0.1279], ["W", 0.4503, 0.7573, 0.067], ["Se", 0.1162, 0.425, 0.0057], ["Se", 0.1157, 0.4249, 0.1271], ["W", 0.4492, 0.2568, 0.0679], ["Se", 0.1161, 0.9251, 0.0075], ["Se", 0.1159, 0.9243, 0.1283], ["W", 0.6157, 0.5901, 0.067], ["Se", 0.2827, 0.2567, 0.0066], ["Se", 0.2824, 0.2585, 0.1278], ["W", 0.7837, 0.9246, 0.0667], ["Se", 0.4501, 0.591, 0.0059], ["Se", 0.4494, 0.5901, 0.1275], ["W", 0.6162, 0.0912, 0.0668], ["Se", 0.2839, 0.7586, 0.0065], ["Se", 0.2824, 0.7574, 0.1272], ["W", 0.7826, 0.4245, 0.0671], ["Se", 0.4488, 0.0911, 0.0064], ["Se", 0.4504, 0.0904, 0.1283], ["W", 0.9495, 0.757, 0.0674], ["Se", 0.6135, 0.4216, 0.0071], ["Se", 0.6164, 0.4245, 0.1282], ["W", 0.9494, 0.2579, 0.0667], ["Se", 0.6166, 0.9243, 0.0061], ["Se", 0.6179, 0.9253, 0.1271], ["O", 0.2216, 0.8599, 0.7221], ["Ta", 0.5391, 0.4979, 0.7944], ["O", 0.7761, 0.9625, 0.4016], ["O", 0.1589, 0.3096, 0.2317], ["Ta", 0.97, 0.0744, 0.5243], ["Ta", 0.4925, 0.223, 0.6827], ["O", 0.3834, 0.8653, 0.54], ["Ta", 0.7251, 0.7318, 0.6949], ["Ta", 0.6385, 0.1793, 0.3074], ["O", 0.5106, 0.8824, 0.4189], ["O", 0.5073, 0.2266, 0.3053], ["O", 0.9914, 0.3612, 0.7861], ["O", 0.8157, 0.3352, 0.2937], ["O", 0.9093, 0.6926, 0.4392], ["O", 0.8634, 0.4565, 0.4576], ["O", 0.6205, 0.5604, 0.7355], ["O", 0.4305, 0.7999, 0.3196], ["Ta", 0.1321, 0.8784, 0.8715], ["O", 0.8338, 0.8036, 0.7536], ["O", 0.0673, 0.3458, 0.3234], ["O", 0.317, 0.1599, 0.3933], ["O", 0.5923, 0.8395, 0.5055], ["O", 0.9558, 0.0564, 0.2739], ["O", 0.2522, 0.192, 0.3], ["Ta", 0.9152, 0.3481, 0.3518], ["O", 0.6858, 0.6578, 0.8356], ["O", 0.6844, 0.8637, 0.293], ["O", 0.7857, 0.0156, 0.5664], ["O", 0.5919, 0.1028, 0.5646], ["Ta", 0.155, 0.1336, 0.4152], ["Ta", 0.3522, 0.8528, 0.3649], ["O", 0.9382, 0.5225, 0.8474], ["O", 0.4444, 0.9005, 0.7853], ["O", 0.3984, 0.0532, 0.6549], ["O", 0.8689, 0.9126, 0.4877], ["Ta", 0.2437, 0.1759, 0.7437], ["Ta", 0.7974, 0.571, 0.8587], ["O", 0.5538, 0.6416, 0.6551], ["O", 0.6387, 0.829, 0.7223], ["Ta", 0.218, 0.7575, 0.5674], ["O", 0.029, 0.0948, 0.5895], ["O", 0.9345, 0.7767, 0.8473], ["Ta", 0.5208, 0.7353, 0.4502], ["Ta", 0.8703, 0.3052, 0.4779], ["O", 0.46, 0.7545, 0.2231], ["O", 0.255, 0.4757, 0.676], ["O", 0.858, 0.8269, 0.3561], ["O", 0.1507, 0.7622, 0.8116], ["Al", 0.3473, 0.1359, 0.3315], ["O", 0.4502, 0.6106, 0.7953], ["O", 0.6828, 0.3428, 0.7083], ["O", 0.9766, 0.2356, 0.5088], ["O", 0.9307, 0.5865, 0.7496], ["O", 0.1787, 0.6985, 0.3234], ["O", 0.3857, 0.3317, 0.7834], ["O", 0.1885, 0.5621, 0.7571], ["O", 0.0436, 0.1203, 0.3616], ["O", 0.0893, 0.4825, 0.4661], ["O", 0.5804, 0.2909, 0.6199], ["O", 0.7009, 0.1372, 0.4675], ["O", 0.3911, 0.578, 0.4908], ["O", 0.1688, 0.0552, 0.69], ["O", 0.7192, 0.2568, 0.3761], ["O", 0.3954, 0.7363, 0.7066], ["O", 0.9072, 0.2484, 0.4126], ["Ta", 0.0335, 0.6286, 0.4465], ["O", 0.7635, 0.5491, 0.92], ["O", 0.172, 0.8449, 0.6137], ["O", 0.2983, 0.9633, 0.336], ["O", 0.9963, 0.5225, 0.3778], ["O", 0.9795, 0.4369, 0.6929], ["O", 0.1834, 0.033, 0.7873], ["O", 0.4173, 0.127, 0.7471], ["O", 0.8481, 0.4487, 0.6227], ["O", 0.1019, 0.0178, 0.8991], ["Ta", 0.8355, 0.9675, 0.328], ["O", 0.2218, 0.3314, 0.4225], ["O", 0.789, 0.1144, 0.3353], ["Ta", 0.892, 0.0796, 0.6348], ["Ta", 0.0082, 0.2248, 0.8244], ["Ta", 0.5834, 0.9375, 0.561], ["O", 0.6545, 0.7018, 0.4316], ["Ta", 0.7236, 0.2671, 0.5995], ["Al", 0.5405, 0.8644, 0.2688], ["Ta", 0.3097, 0.9523, 0.7798], ["O", 0.3828, 0.2935, 0.689], ["O", 0.0501, 0.9446, 0.4211], ["Ta", 0.8602, 0.823, 0.4258], ["Ta", 0.2497, 0.4907, 0.4463], ["O", 0.5894, 0.0386, 0.2641], ["O", 0.8217, 0.6447, 0.6707], ["O", 0.1328, 0.2574, 0.7562], ["O", 0.0952, 0.689, 0.5128], ["O", 0.0036, 0.214, 0.6768], ["O", 0.519, 0.8316, 0.6146], ["O", 0.8287, 0.9066, 0.6588], ["Ta", 0.1095, 0.2203, 0.2909], ["Ta", 0.8219, 0.8523, 0.818], ["O", 0.644, 0.4275, 0.8247], ["Ta", 0.0514, 0.5788, 0.7919], ["Ta", 0.8417, 0.4926, 0.6885], ["Ta", 0.5128, 0.7854, 0.7712], ["Ta", 0.1035, 0.3935, 0.7187], ["Al", 0.2251, 0.9449, 0.6685], ["O", 0.2573, 0.6422, 0.602], ["O", 0.2018, 0.752, 0.4161], ["Ta", 0.6917, 0.0749, 0.4027], ["O", 0.3149, 0.9801, 0.8503], ["O", 0.1264, 0.126, 0.4869], ["O", 0.3566, 0.6266, 0.4035], ["O", 0.7732, 0.1606, 0.6373], ["O", 0.8309, 0.9196, 0.8945], ["Ta", 0.3946, 0.6518, 0.6524], ["O", 0.8146, 0.3267, 0.54], ["O", 0.9454, 0.0398, 0.8086], ["O", 0.6638, 0.8685, 0.8146], ["O", 0.5352, 0.0403, 0.3616], ["O", 0.867, 0.1802, 0.8713], ["O", 0.1244, 0.7783, 0.92], ["O", 0.1513, 0.2862, 0.861], ["H", 0.1025, 0.6285, 0.343], ["H", 0.2117, 0.3191, 0.2028], ["H", 0.2001, 0.6604, 0.2956], ["H", 0.4125, 0.7664, 0.1965], ["H", 0.9242, 0.954, 0.9067], ["H", 0.1381, 0.1098, 0.8872], ["H", 0.8166, 0.9974, 0.8949], ["H", 0.8652, 0.2357, 0.8974]]}, "definitions": "The barrier for holes is the channel's valence edge less the insulator's, and that for electrons is the insulator's conduction edge less the channel's. By our own rule, the glass's valence edge passes over one filled level for every 20 anions, which in oxides usually puts it 0.2 to 0.7 eV under the highest, and with nitrogen can put it further. Its conduction edge passes over up to as many empty levels that are spread over fewer than ten atoms.", "run_times": ["r²SCAN and HSE06 on the channel in our DFT code, 2 runs (3 to 12 atoms): 24 to 45 s each on 16 vCPUs (AMD EPYC, Intel Xeon).", "melt, quench and vibrations of the glass with PET-MAD, 6 runs (102 atoms): 797 to 1,451 s each on 4 vCPUs (AMD EPYC, Intel Xeon).", "r²SCAN relaxation of the glass in our DFT code, 6 runs (102 atoms): 92 to 294 s each on 16 vCPUs (AMD EPYC).", "levels of the glass in our DFT code, once with HSE06 and twice with dielectric-dependent PBE0, 6 runs (102 atoms): 207 to 438 s each on 16 vCPUs (AMD EPYC, Intel Xeon).", "melt and quench of the film with PET-MAD, 16 runs (128 atoms): 969 to 3,145 s each on 4 vCPUs (AMD EPYC, Intel Xeon).", "relaxation of the sheet on the film with PET-MAD and D3, 16 runs (164 atoms): 273 to 1,157 s each on 4 vCPUs (AMD EPYC, Intel Xeon).", "r²SCAN+rVV10 relaxation of the stack in our DFT code, 16 runs (164 atoms): 77 to 345 s each on 16 vCPUs (AMD EPYC, Intel Xeon)."]}